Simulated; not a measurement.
{"formula": "SrRuF6", "space_group": "C2", "property": "lattice thermal conductivity", "of": {"temperature_K": 600}, "method": {"name": "the phonons' Boltzmann equation with three-phonon, four-phonon and isotope scattering but none by spins, and wave-like tunnelling between branches, on forces from r²SCAN", "program": "The DFT code, phono3py 4.13 and FourPhonon 1.3, with our own scripts for the force constants", "known_error": "In our tests near 300 K, some in PBEsol, crystals that were too anharmonic for this method or had imaginary modes came out at 0.3 to 4 times the measured value."}, "notes": ["The crystal is taken as perfectly ordered, and any mixing of its elements on one kind of site, as in a solid solution, would usually lower the conductivity, and greatly if their masses differ widely.", "The forces are those of the antiferromagnetic state that was calculated, at 0 K. Heat that the spins carry is left out, and so is their scattering of phonons. That scattering would lower the lattice's part, above all where the spins are disordered. In our test at 300 K, MnF₂, MnO and MnTe, and NiO and Fe₂O₃ with a U, came out at 0.7 to 1.4 times their measured conductivities, but Cr₂O₃ at 3.4 times.", "An element's sites are numbered in the order in which the structure lists them.", "Wavevectors q are in the reciprocal axes of the conventional cell.", "The remaining notes are on the crystal's structure and ground state.", "r²SCAN can choose the wrong magnetic order, or give one to a crystal that really has none."], "caution": "Some of these results are doubtful; see the notes after them.", "values": {"conductivity_W_per_m_K": null}, "structure": {"cell": {"a": 11.411, "b": 8.529, "c": 5.687, "beta": 115.77}, "sites": [["Sr", "2a", 0, 0, 0], ["Sr", "2b", 0, 0.3861, 0.5], ["Ru", "4c", 0.2483, 0.2873, 0.2867], ["F", "4c", 0.1223, 0.2454, 0.9233], ["F", "4c", 0.1316, 0.1698, 0.3954], ["F", "4c", 0.1368, 0.8258, 0.3529], ["F", "4c", 0.1416, 0.4585, 0.2753], ["F", "4c", 0.1458, 0.9115, 0.8261], ["F", "4c", 0.1536, 0.6078, 0.7143]], "relaxed_in": "r²SCAN", "starting_structure": "a calculated one from the Alexandria database"}, "ground_state": {"method": "r²SCAN", "program": "dft", "energy_above_hull_meV_per_atom": 0, "magnetic_order": "antiferromagnetic", "kind_of_order_is_decided_in_this_method": false}, "notes_on_the_results": {"notes": ["The conductivity isn't settled, since at 600 K the calculated widths of its phonons are on average 19.4% of their frequencies, counting none as over 100%, and we trust this perturbation theory only up to 8%. Without four-phonon scattering, whose calculated rates are unsure once they are so high, the mean width would be 8.7%. The fitted force constants give no imaginary phonon.", "The solution itself came to 0.71 W/(m K), as a mean over directions. That and the figures below may be far off, and count as no values. In our tests, crystals that were too anharmonic mostly came out at 0.4 to 0.9 times their measured conductivities, but CuI at 4 times. The force constants were fitted to the forces in 70 randomly displaced supercells, with Born charges found by perturbation theory with PBEsol+U, on the crystal as relaxed in that, with a U of 3.5 eV on Ru.", "By direction, the solution came to 0.80 W/(m K) along a, 0.59 along b and 0.73 along c.", "The heat capacity is 2.54 MJ/(m³ K). In displacements as large as classical thermal motion's, the cubic forces are 27% of the harmonic ones. The strongest bonds set that figure, which says little of a loosely held atom. Over all the modes, most of which carry little heat, the phonons' widths are on average 19.4% of their frequencies, and would be 8.7% without four-phonon scattering. Four-phonon collisions make 44% of the scattering of those that carry the heat.", "Half of the heat is carried by phonons below 31 cm⁻¹, and nine tenths below 228, in a spectrum that reaches 661 and whose widest gap runs from 314 to 441. Half is carried by free paths of over 3.7 nm, in modes that hold 0.38% of the heat capacity. Half is carried by phonons that are faster than 2.2 km/s, and half by those that live longer than 1.9 ps. These medians follow whichever modes still carry the heat, so more scattering can raise them.", "By frequency, in steps of 100 cm⁻¹ from zero, the shares of the heat are 78, 11, 2, 0, 2 and 3%, with 3% above 600. By branch, counted from the lowest at each wavevector, the first 6 carry 31, 24, 15, 1, 1 and 1%, and the other 42 together 26%.", "These are the 8 modes with the largest shares of the heat on this mesh of 450 wavevectors, each with its number of equivalent wavevectors, its frequency, speed and lifetime, and their joint share: branch 1 at q = (0, 0, 1/9), ×2, 14 cm⁻¹, 2.8 km/s, 9.0 ps, 4.1%; branch 2 at q = (1/5, 1/5, 0), ×4, 24 cm⁻¹, 3.1 km/s, 2.9 ps, 3.1%; branch 3 at q = (1/5, 0, −1/9), ×2, 32 cm⁻¹, 4.4 km/s, 2.6 ps, 3.0%; branch 3 at q = (1/5, 0, 0), ×2, 27 cm⁻¹, 4.0 km/s, 3.3 ps, 2.9%; branch 3 at q = (0, 0, 1/9), ×2, 29 cm⁻¹, 4.0 km/s, 3.1 ps, 2.9%; branch 2 at q = (1/5, 0, 0), ×2, 20 cm⁻¹, 3.0 km/s, 5.2 ps, 2.6%; branch 2 at q = (0, 1/5, 0), ×2, 20 cm⁻¹, 2.5 km/s, 4.8 ps, 2.2%; branch 1 at q = (1/5, 1/5, −1/9), ×4, 19 cm⁻¹, 2.3 km/s, 3.6 ps, 2.1%. The modes nearest Γ also stand for the longer waves that the mesh misses, so their shares, and those of the lowest frequencies, depend on the mesh. The four-phonon rates are sampled at random, so the lifetime and share of a mode that is scattered mostly that way can be far off.", "It would be 36% higher without four-phonon scattering, the same with one isotope of each element, and the same by relaxation times. Tunnelling between modes gives 70% of it, or 0.50 W/(m K), which is left out of the shares of the heat above. Our own correction for the longest sound waves, which phono3py's mesh samples poorly, gives 5% of the conductivity. In grains of 100 nm, whose walls scatter every phonon, it is 0.69 W/(m K), or 97% as much. That includes 0.50 W/(m K) of tunnelling, which was calculated again with the walls' scattering added to the modes' widths. Of the heat in those grains, tunnelling aside, half is carried below 32 cm⁻¹ and nine tenths below 253, and the lowest three branches carry 68%. With tunnelling, the conductivity within such a grain is 0.78 W/(m K) along a, 0.58 along b and 0.71 along c. Tunnelling isn't calculated again for the mean values without four-phonon scattering and with one isotope of each element, but is held at 0.50 W/(m K).", "By the fitted force constants, the lowest optical mode at Γ is 55 cm⁻¹, with 91% of its kinetic energy on F (37% on F3 and 30% on F5); and the lowest mode of the waves that double the cell, at q = (1/2, 1/2, 0), is 36 cm⁻¹, with 37% of its kinetic energy on F, 33% on Sr (17% on Sr1 and 16% on Sr2) and 30% on Ru. Under 40 cm⁻¹ the fit can be off by tens of cm⁻¹, and can hide a weak instability. A mode can be low because its atoms are heavy, so these shares needn't show which atom is held most loosely.", "At 600 K its phonons are strongly damped. Heat then also shifts their frequencies, which is left out, and can change the value by a third or more.", "A separate calculation of its harmonic spectrum, by frozen waves, found no imaginary mode at its own wavevectors.", "The remaining notes are on the crystal's structure and ground state.", "The crystal's relaxation began in space group P312 with 8 atoms in the primitive cell, and didn't keep that symmetry.", "The magnetic order is undecided, since the lowest states are too close to rank with confidence.", "The gap depends on the order: in r²SCAN and on the same k-points, another state, with a net moment of 2.0 μB per formula unit, has a gap that is 0.06 eV narrower.", "Without a U, the gap in r²SCAN of a compound with moments on an open d shell can be several times too narrow.", "The ground state leaves out spin–orbit coupling, which is strong on Ru, and can change or remove the moments, and with them the order and any gap."]}, "run_times": {"this_property": ["Drawing of randomly displaced supercells: 4 s on 4 vCPUs (AMD EPYC).", "r²SCAN single point, 74 runs (spin-polarised): from 49 s (96 atoms, 4 k-points) to 15 min (160 atoms, 16 k-points) on 16 vCPUs, summing to 4.3 h.", "PBEsol+U single point, 2 runs (32 atoms, 24 k-points, spin-polarised): 27 to 28 s each on 4 vCPUs (AMD EPYC).", "PBEsol+U single point (32 atoms, 96 k-points, spin-polarised): 27 s on 16 vCPUs (AMD EPYC).", "PBEsol+U search for the lowest filling of the orbitals (32 atoms, 9 k-points, spin-polarised, light settings): 2.9 min on 4 vCPUs (AMD EPYC).", "PBEsol+U relaxation (32 atoms, 24 k-points, spin-polarised, 5 steps): 18 s on 16 vCPUs (AMD EPYC).", "PBEsol+U single point with band energies, 2 runs (32 atoms, 96 k-points, spin-polarised): 38 s (bands at 24 k-points) and 56 s (bands at 52 k-points) on 16 vCPUs (AMD EPYC).", "PBEsol+U DFPT permittivity and Born charges with their ground state (32 atoms, 45 k-points, 96-point k-mesh for the field's response in a reduced basis, spin-polarised): 8.0 min on 32 vCPUs (AMD EPYC).", "phono3py and FourPhonon, phonon Boltzmann transport with three-phonon scattering and randomly sampled four-phonon processes, after a fit of force constants to given forces (16 atoms, 450 three-phonon q-points): 10 min on 16 vCPUs (AMD EPYC).", "Together these used 76 vCPU-hours."]}}